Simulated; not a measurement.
{"title": "Infrared bands before and after a step. First ligand exchange, on Ge(100)-(2×1), with one SH and one H on each dimer, and every SH on the same side of the row: MoO₂Cl₂ binds at S–H and loses Cl as HCl", "sort": "first ligand exchange", "process": "Steps of this sort occur in a precursor's half-cycle of atomic layer deposition. These molecules and this surface are one of many combinations that were calculated for comparison, and need not be a working process.", "equation": "S–H* + MoO₂Cl₂ → S–MoO₂Cl* + HCl", "notation": "A star marks what is bound to the surface.", "surface": "Ge(100)-(2×1), with one SH and one H on each dimer, and every SH on the same side of the row", "molecules": ["MoO₂Cl₂, dichlorodioxomolybdenum", "HCl, hydrogen chloride"], "series": [{"series": "on several surfaces: MoO₂Cl₂ binds at X–H and loses Cl as HCl", "what_changes": "the surface", "here": "Ge(100)-(2×1), with one SH and one H on each dimer, and every SH on the same side of the row"}], "method": {"structures": "The slab was cut from the bulk crystal, with 7 atomic layers and an H-capped back. The lowest 2 layers and their H are held. The best arrangements from annealing with the learned potential PET-MAD-S were at most 0.01 eV lower in DFT. The cell has r²SCAN+rVV10's own lattice constants. A learned potential (or in a few steps a rule) proposed the step's product, and r²SCAN+rVV10 in our DFT code relaxed it and the surface before the step. Lower forms may exist. The periodic cell is 11.31 by 11.31 Å at 90°, with about 10 Å of vacuum along z. For this record each method relaxed all but the 32 held atoms again, in that same cell, by our quasi-Newton optimiser on VASP's forces, to 0.015 eV/Å unless a doubt says otherwise.", "dft": "Plane-wave PAW DFT in VASP 6.6.1, with a cutoff of 520 eV, a 2×2 mesh of k-points shifted from Γ by 0.5 and 0.5 of a step, Gaussian smearing of 0.01 eV, a dipole correction, and no spin unless a note says so. The slab's Ge has no semicore shells, but for some or all of the atoms that move. A value is r²SCAN+rVV10's unless it names another method.", "vibrations": "Each method's force constants are from central differences of its forces, at ±0.03 Å, or ±0.015 Å for an H on C, N, O, F or another H. Only the atoms whose positions are listed move: the added and the reacting groups, some other groups whose bond to H the step stretches, shortens or turns, and some of the atoms that hold them. The others are held in place, and atoms that a translation of the slab relates share their constants.", "bands": "A band gathers nearby modes with one assignment, and gives their summed intensity and their mean wavenumber, weighted by the intensities of r²SCAN+rVV10's modes. Another method's modes, and those with every moving H replaced by D, are matched by overlap, and left out where that is poor. Modes under 300 cm⁻¹ aren't given, nor the slab's own, nor most that are dark because like groups move out of phase. A band's coupling is the kinetic energy that the held neighbours would have as free masses, as a share of its own. It's stated from 4%, where the band is less sure, and the band is left out from 8%, or from 30% for a ligand's own motion. Some that are given still lie among the slab's own phonons, and would mix with them.", "assignments": "Our code makes the assignments, by each bond's share of the potential energy and the bends' kinetic energies. Shares are rough for bends, and for bonds in a ring or a bridge, so a name with a share under half is unsure too. “On” lists a group's bonded neighbours, and a dash says nothing of a bond's order. A skeletal bend changes the directions of the named atom's bonds to heavy atoms. Its share is scaled down above 1100 cm⁻¹, where such motion is mostly recoil. A group is called hydrogen-bonded if its H points towards a C, N, O or F within 2.2 Å, and weakly so within 2.6 Å. Those limits are 2.3 and 2.9 Å for a heavier chalcogen or halogen, and 1.8 and 2.05 Å for a hydride. A force constant is the Cartesian one between the bond's two atoms, along the bond, and not a valence one.", "intensities": "An intensity is the usual double-harmonic one, per mole of cells, for only the named directions of the field. The normal one is from the slope of the whole cell's dipole, so it includes the slab's screening, and is that for a field in the vacuum. That slope is found from the forces in fields of ±0.1 V/Å. The in-plane one sums both directions, from PBEsol's Born charges by perturbation theory, with no dipole correction. These are rough on so few k-points, and what their sum misses zero by is taken off the slab's own heavy atoms. ", "anharmonicity": "“With anharmonicity” is an estimate for stretches of H, which takes each bond as a Morse oscillator whose exponent is from DFT's forces at ±0.06 Å, with one exponent for all of a carbon's H. It's rough for hydrogen-bonded groups."}, "known_errors": ["Against 31 measured bands of groups on semiconductors, r²SCAN+rVV10's wavenumbers (with anharmonicity for stretches of H, and otherwise harmonic) are a median 0.6% off, or 12 cm⁻¹, with 12 too high. 30 are within 6%, and the worst is 7% off. Of 23 differences of 20 cm⁻¹ or more between like bands, 23 have the right sign, and their median error is 30%. That passed our marks, which were a median of 2.5%, nine in ten within 6%, four signs in five, and differences to 50%.", "Intensities weren't checked on surfaces. In 21 measured bands of 8 small gases, r²SCAN+rVV10's are a median 18% off, and lie between 0.7 and 1.6 times the measured ones, which are themselves unsure by 10 to 20%.", "On 10 structures, letting one more shell of atoms move moved the bands above 1200 cm⁻¹ by a median of under 0.1% (at most 0.9%), and moved or split the lower ones by a median 0.7% (at most 7.4%). The former's intensities of over 10 km/mol changed by a median of under 1% (at most 87%).", "On 10 structures, a cutoff of 800 eV with finer grids (or on a metal a finer k-mesh and semicore shells) moved the bands above 1200 cm⁻¹ by a median 0.4% (at most 0.9%), and moved or split the lower ones by a median 0.2% (at most 2.1%). The former's intensities of over 10 km/mol changed by a median 3% (at most 25%).", "Wavenumbers are unscaled, and are for this one structure at rest, with its periodic images moving in phase. Overtones, Fermi resonances, line widths, temperature, other conformers and sites, and coupling to groups that are held are all left out."], "before_the_step": {"moving_atoms": "Ge₃H₃S₂", "modes_given": "9 of 24", "bands": [{"assignment": "S–H stretch of weakly hydrogen-bonded SH on Ge", "at": "S75 S81", "modes": 2, "harmonic_per_cm": {"r²SCAN+rVV10": 2600, "rev-vdW-DF2": 2491, "PBEsol": 2480}, "range_per_cm": [2595, 2620], "with_anharmonicity_per_cm": 2484, "harmonic_with_D_per_cm": 1867, "normal_intensity_km_per_mol": {"r²SCAN+rVV10": 0.3, "rev-vdW-DF2": 0.2, "PBEsol": 0.2}, "bond_Å": {"r²SCAN+rVV10": 1.347, "rev-vdW-DF2": 1.362, "PBEsol": 1.365}, "force_constant_eV_per_Å2": 24.4, "hydrogen_bond": "2.83 Å from H to S"}, {"assignment": "Ge–H stretch of GeH on three Ge", "at": "Ge54", "modes": 1, "harmonic_per_cm": {"r²SCAN+rVV10": 2056, "rev-vdW-DF2": 1959, "PBEsol": 1996}, "with_anharmonicity_per_cm": 1974, "harmonic_with_D_per_cm": 1464, "bond_Å": {"r²SCAN+rVV10": 1.542, "rev-vdW-DF2": 1.558, "PBEsol": 1.549}, "force_constant_eV_per_Å2": 15.1}, {"assignment": "bend of SH on Ge", "at": "S75 S81", "modes": 2, "harmonic_per_cm": {"r²SCAN+rVV10": 731, "rev-vdW-DF2": 704, "PBEsol": 707}, "range_per_cm": [729, 736], "harmonic_with_D_per_cm": 532, "normal_intensity_km_per_mol": {"r²SCAN+rVV10": 2.0, "rev-vdW-DF2": 1.5, "PBEsol": 1.1}}, {"assignment": "bend of GeH on three Ge", "at": "Ge54", "modes": 2, "harmonic_per_cm": {"r²SCAN+rVV10": 552, "rev-vdW-DF2": 513, "PBEsol": 522}, "range_per_cm": [540, 556], "harmonic_with_D_per_cm": 395, "normal_intensity_km_per_mol": {"r²SCAN+rVV10": 0.1, "rev-vdW-DF2": 0.1, "PBEsol": 0.1}}, {"assignment": "Ge–S stretch of SH on Ge", "at": "S75 S81", "modes": 2, "harmonic_per_cm": {"r²SCAN+rVV10": 381, "rev-vdW-DF2": 360, "PBEsol": 371}, "range_per_cm": [376, 381], "harmonic_with_D_per_cm": 375, "bond_Å": {"r²SCAN+rVV10": 2.242, "rev-vdW-DF2": 2.262, "PBEsol": 2.243}, "force_constant_eV_per_Å2": 10.4}], "agreement": "rev-vdW-DF2's wavenumbers lie a mean 5.0% below r²SCAN+rVV10's, and it agrees on the order of 2 of 2 pairs of bands 20 to 200 cm⁻¹ apart. PBEsol's wavenumbers lie a mean 3.8% below r²SCAN+rVV10's, and it agrees on the order of 2 of 2 pairs of bands 20 to 200 cm⁻¹ apart.", "positions_Å": "Ge50 9.01 7.96 14.01; Ge54 13.61 9.01 14.05; Ge55 11.83 10.79 14.02; S75 8.40 8.73 16.03; H76 7.80 7.59 16.40; H80 13.97 8.65 15.51; S81 11.25 11.52 16.05; H82 10.63 10.38 16.41"}, "after_the_step": {"moving_atoms": "MoGe₃H₂S₂O₂Cl", "modes_given": "12 of 33", "bands": [{"assignment": "S–H stretch of weakly hydrogen-bonded SH on Ge", "at": "S81", "modes": 1, "harmonic_per_cm": {"r²SCAN+rVV10": 2603, "rev-vdW-DF2": 2494, "PBEsol": 2485}, "with_anharmonicity_per_cm": 2487, "harmonic_with_D_per_cm": 1869, "normal_intensity_km_per_mol": {"r²SCAN+rVV10": 0.1, "rev-vdW-DF2": 0.1, "PBEsol": 0.1}, "bond_Å": {"r²SCAN+rVV10": 1.348, "rev-vdW-DF2": 1.362, "PBEsol": 1.366}, "force_constant_eV_per_Å2": 24.3, "hydrogen_bond": "2.72 Å from H to S"}, {"assignment": "Ge–H stretch of GeH on three Ge", "at": "Ge54", "modes": 1, "harmonic_per_cm": {"r²SCAN+rVV10": 2079, "rev-vdW-DF2": 1985, "PBEsol": 2014}, "with_anharmonicity_per_cm": 1998, "harmonic_with_D_per_cm": 1480, "bond_Å": {"r²SCAN+rVV10": 1.538, "rev-vdW-DF2": 1.553, "PBEsol": 1.546}, "force_constant_eV_per_Å2": 15.3}, {"assignment": "Mo–O stretch of O on Mo", "at": "O87", "modes": 1, "harmonic_per_cm": {"r²SCAN+rVV10": 1006, "rev-vdW-DF2": 973, "PBEsol": 991}, "harmonic_with_D_per_cm": 1006, "bond_Å": {"r²SCAN+rVV10": 1.683, "rev-vdW-DF2": 1.696, "PBEsol": 1.687}, "force_constant_eV_per_Å2": 49.7}, {"assignment": "Mo–O stretch of O on Mo", "at": "O86", "modes": 1, "harmonic_per_cm": {"r²SCAN+rVV10": 932, "rev-vdW-DF2": 892, "PBEsol": 907}, "harmonic_with_D_per_cm": 932, "bond_Å": {"r²SCAN+rVV10": 1.708, "rev-vdW-DF2": 1.724, "PBEsol": 1.715}, "force_constant_eV_per_Å2": 43.1}, {"assignment": "bend of SH on Ge", "at": "S81", "modes": 1, "harmonic_per_cm": {"r²SCAN+rVV10": 739, "rev-vdW-DF2": 717, "PBEsol": 719}, "harmonic_with_D_per_cm": 538, "normal_intensity_km_per_mol": {"r²SCAN+rVV10": 1.1, "rev-vdW-DF2": 0.8, "PBEsol": 0.6}}, {"assignment": "bend of GeH on three Ge", "at": "Ge54", "modes": 2, "harmonic_per_cm": {"r²SCAN+rVV10": 561, "rev-vdW-DF2": 522, "PBEsol": 525}, "range_per_cm": [546, 570], "harmonic_with_D_per_cm": 401, "normal_intensity_km_per_mol": {"r²SCAN+rVV10": 0.2, "rev-vdW-DF2": 0.2, "PBEsol": 0.1}}, {"assignment": "Mo–S stretch of S on Ge and Mo", "at": "S75", "modes": 1, "harmonic_per_cm": {"r²SCAN+rVV10": 450, "rev-vdW-DF2": 436, "PBEsol": 443}, "harmonic_with_D_per_cm": 450, "normal_intensity_km_per_mol": {"r²SCAN+rVV10": 0.6, "rev-vdW-DF2": 0.2, "PBEsol": 0.2}, "bond_Å": {"r²SCAN+rVV10": 2.262, "rev-vdW-DF2": 2.268, "PBEsol": 2.257}, "force_constant_eV_per_Å2": 15.1}, {"assignment": "Mo–Cl stretch of Cl on Mo", "at": "Cl89", "mixed_with": "skeletal bend at Mo on Cl, two O and S (16%)", "modes": 1, "harmonic_per_cm": {"r²SCAN+rVV10": 417, "rev-vdW-DF2": 403, "PBEsol": 413}, "harmonic_with_D_per_cm": 419, "normal_intensity_km_per_mol": {"r²SCAN+rVV10": 0.0, "rev-vdW-DF2": 0.1, "PBEsol": 0.1}, "bond_Å": {"r²SCAN+rVV10": 2.277, "rev-vdW-DF2": 2.286, "PBEsol": 2.272}, "force_constant_eV_per_Å2": 14.3}, {"assignment": "Ge–S stretch of SH on Ge", "at": "S81", "modes": 1, "harmonic_per_cm": {"r²SCAN+rVV10": 380, "rev-vdW-DF2": 361, "PBEsol": 373}, "harmonic_with_D_per_cm": 372, "bond_Å": {"r²SCAN+rVV10": 2.236, "rev-vdW-DF2": 2.255, "PBEsol": 2.235}, "force_constant_eV_per_Å2": 10.7}, {"assignment": "Ge–S stretch of S on Ge and Mo", "at": "S75", "modes": 1, "harmonic_per_cm": {"r²SCAN+rVV10": 326, "rev-vdW-DF2": 306, "PBEsol": 318}, "harmonic_with_D_per_cm": 326, "bond_Å": {"r²SCAN+rVV10": 2.3, "rev-vdW-DF2": 2.322, "PBEsol": 2.302}, "force_constant_eV_per_Å2": 6.9}, {"assignment": "skeletal bend at Mo on Cl, two O and S", "at": "Mo85", "share_percent": 79, "modes": 1, "harmonic_per_cm": {"r²SCAN+rVV10": 311, "rev-vdW-DF2": 298, "PBEsol": 302}, "harmonic_with_D_per_cm": 311, "normal_intensity_km_per_mol": {"r²SCAN+rVV10": 0.6, "rev-vdW-DF2": 0.3, "PBEsol": 0.4}, "in_plane_intensity_km_per_mol": {"PBEsol": 1.2}}], "agreement": "rev-vdW-DF2's wavenumbers lie a mean 4.4% below r²SCAN+rVV10's, and it agrees on the order of 15 of 15 pairs of bands 20 to 200 cm⁻¹ apart. PBEsol's wavenumbers lie a mean 2.8% below r²SCAN+rVV10's, and it agrees on the order of 15 of 15 pairs of bands 20 to 200 cm⁻¹ apart.", "positions_Å": "Ge50 9.15 7.85 14.02; Ge54 13.59 9.02 14.06; Ge55 11.83 10.81 14.03; S75 9.10 8.18 16.29; H80 13.90 8.63 15.51; S81 11.15 11.43 16.06; H82 12.30 12.06 16.37; Mo85 7.54 9.82 16.25; O86 7.91 10.76 14.87; O87 7.67 10.74 17.65; Cl89 5.51 8.80 16.09"}, "difference_spectrum": {"about": "r²SCAN+rVV10's harmonic spectrum of the moving groups alone, after the step less before, for a field along the normal, with Gaussian lines 20 cm⁻¹ wide at half height. These are its largest peaks above 1070 cm⁻¹ that come from the bands given, each as the km/mol of one line of the same height. A band that only shifts makes a loss beside a gain, though one of the two can be too low or too weak to be listed. Gases aren't included. Nor are any groups that were held, whose intensities can change by as much or more, as an adsorbate screens or turns them.", "peaks": [{"per_cm": 2079, "mostly": "Ge–H stretch of GeH on three Ge"}, {"per_cm": 2056, "mostly": "Ge–H stretch of GeH on three Ge"}], "held_groups": "By PBEsol's forces in fields of ±0.1 V/Å, and with each bond as a local mode, the held bonds' stretches' summed normal intensity goes from 26 to 24 km/mol for 3 Ge–H and from 0 to 0 km/mol for 2 S–H."}, "run_times": ["r²SCAN+rVV10 relaxation in VASP, after a rough warm-up in PBEsol, 2 runs (84 to 87 atoms): 988 to 1,245 s each on 32 vCPUs (AMD EPYC, Intel Xeon).", "r²SCAN+rVV10 force constants and dipole derivatives by finite differences in VASP, after a rough warm-up in PBEsol, 8 runs (84 to 87 atoms): 1,162 to 13,773 s each on 32 vCPUs (AMD EPYC).", "r²SCAN+rVV10 forces in two fields along the normal in VASP, after a rough warm-up in PBEsol, 2 runs (84 to 87 atoms): 576 to 922 s each on 32 vCPUs (AMD EPYC).", "rev-vdW-DF2 relaxation in VASP, after a rough warm-up in PBEsol, 2 runs (84 to 87 atoms): 1,512 to 1,913 s each on 16 vCPUs (AMD EPYC, Intel Xeon).", "rev-vdW-DF2 force constants and dipole derivatives by finite differences in VASP, after a rough warm-up in PBEsol, 7 runs (84 to 87 atoms): 1,374 to 12,138 s each on 16 vCPUs (AMD EPYC, Intel Xeon).", "rev-vdW-DF2 forces in two fields along the normal in VASP, after a rough warm-up in PBEsol, 2 runs (84 to 87 atoms): 713 to 985 s each on 16 vCPUs (AMD EPYC).", "PBEsol relaxation in VASP, after a rough warm-up in PBEsol, 2 runs (84 to 87 atoms): 1,090 to 1,333 s each on 16 vCPUs (AMD EPYC).", "PBEsol force constants and dipole derivatives by finite differences in VASP, after a rough warm-up in PBEsol, 7 runs (84 to 87 atoms): 1,096 to 7,346 s each on 16 vCPUs (AMD EPYC, Intel Xeon).", "PBEsol Born charges by perturbation theory in VASP, after a rough warm-up in PBEsol, 2 runs (84 to 87 atoms): 2,850 to 4,517 s each on 16 vCPUs (AMD EPYC).", "PBEsol forces in two fields along the normal in VASP, after a rough warm-up in PBEsol, 2 runs (84 to 87 atoms): 487 to 604 s each on 16 vCPUs (AMD EPYC, Intel Xeon)."]}